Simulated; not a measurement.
{"formula": "BiCu3Cr4O12", "space_group": "Im-3", "property": "relaxed structure and formation energy", "method": {"name": "r²SCAN+U (U = 1 eV on Cr)", "program": "dft", "known_error": "On oxides and halides with a U in our tests, it missed measured formation enthalpies by 0.03 eV per atom and volumes by 1% on average. Its competing phases and elements may have used any of our builds. Put on one zero, their energies agreed within 0.13 meV per atom in nine of ten, but about one magnetic run in fifty ended in another state."}, "notes": ["A learned potential took the relaxation's first steps, and DFT finished it. No distortion of lower symmetry was looked for, except any that an order of spins or orbitals brings, so the crystal may be unstable against one.", "The values with spin–orbit coupling rest on a further run, with no atom moved and the spins started along c. All the others leave it out. In our tests on four compounds of Pb, formation energies lay 0.12 eV per atom below measured enthalpies on average without the coupling, and 0.03 below with it.", "The hull is built from a list of measured and predicted phases of these elements, in the same method. Most of those were relaxed by a learned potential and then loosely by DFT, which in a few left the potential's cell as it was.", "The energies of the metals with a U, and of O₂, F₂ and Cl₂, each have a shift that is fitted to measured formation enthalpies.", "The formation energy is relative to rhombohedral Bi, fcc Cu, Cr's fitted energy and O₂'s fitted energy.", "Our list of phases has no other structure of this formula, so none was compared.", "r²SCAN binds monovalent Cu in oxides too weakly against divalent Cu and the metal, by about 0.1 eV for each Cu atom in our test against measurement. So it makes Cu₂O unstable against CuO and Cu, though the real one is stable.", "Its gap is called direct or indirect in the zone of the magnetic cell, which is twice as large as the crystal's primitive cell and folds its bands.", "In our tests on oxides, the gap in r²SCAN with a U missed measured ones by 0.5 eV on average, and was about as often too wide as too narrow.", "r²SCAN+U can choose the wrong magnetic order, or give one to a crystal that really has none."], "caution": "Some of these results are doubtful; see the notes after them.", "values": {"formation_energy_eV_per_atom": -1.671, "energy_above_hull_meV_per_atom": 1, "band_gap_eV": 0.62, "gap_is_direct": true, "least_direct_gap_eV": 0.62, "density_g_per_cm3": 6.81, "volume_Å3_per_atom": 9.74, "magnetic_order": "antiferromagnetic", "kind_of_order_is_decided_in_this_method": true, "net_moment_μB_per_formula_unit": 0.0, "formation_energy_with_spin_orbit_eV_per_atom": -1.645, "band_gap_with_spin_orbit_eV": 0.6, "dimensions_of_bonding": 3, "is_polar": false, "nearest_neighbours_Å": {"Cu–O": 1.87, "Cr–O": 1.96, "Bi–O": 2.59}, "neighbours": {"Bi": "12 O at 2.59 Å [BiO₁₂ icosahedron]", "Cu": "4 O at 1.87 Å [CuO₄ square, angles 85 to 95°]", "Cr": "6 O at 1.96 Å [CrO₆ octahedron]", "O": "1 Cu at 1.87 Å, 2 Cr at 1.96 Å and 1 Bi at 2.59 Å"}, "shortest_distances_of_other_pairs_Å": {"Bi–Cr": 3.16, "Cu–Cr": 3.16, "Bi–Cu": 3.65, "Cu–Cu": 3.65, "Cr–Cr": 3.65}, "lowest_mixture_of_other_formulas": [{"formula": "CrO2", "space_group": "P4_2/mnm", "share_of_atoms": 0.3, "formation_energy_eV_per_atom": -2.077, "structure_is_from": "the Materials Project"}, {"formula": "CuO", "space_group": "C2/c", "share_of_atoms": 0.3, "formation_energy_eV_per_atom": -0.845, "structure_is_from": "the Materials Project"}, {"formula": "Cr2O3", "space_group": "R-3c", "share_of_atoms": 0.208, "formation_energy_eV_per_atom": -2.375, "structure_is_from": "the Materials Project"}, {"formula": "Bi6Cr2O15", "space_group": "Ccc2", "share_of_atoms": 0.192, "formation_energy_eV_per_atom": -1.566, "structure_is_from": "the Materials Project"}], "energy_above_that_mixture_meV_per_atom": 1}, "measured": ["Measured on BiCu3Cr4O12 (A-site ordered quadruple perovskite, low-temperature charge-disproportionated phase, C2/m): saturation moment per atom 0.2825 μB (powder, magnetization measurement)."], "structure": {"cell": {"a": 7.304}, "sites": [["Bi", "2a", 0, 0, 0], ["Cu", "6b", 0, 0.5, 0.5], ["Cr", "8c", 0.25, 0.25, 0.25], ["O", "24g", 0, 0.1725, 0.3105]], "relaxed_in": "r²SCAN+U (U = 1 eV on Cr)", "before_relaxation": {"source": "a calculated one from the Alexandria database", "space_group": "Im-3", "cell": {"a": 7.439}, "sites": [["Bi", "2a", 0, 0, 0], ["Cu", "6b", 0, 0.5, 0.5], ["Cr", "8c", 0.25, 0.25, 0.25], ["O", "24g", 0, 0.1688, 0.3114]]}}, "notes_on_the_results": {"notes": ["Through its 12 O, Bi shares faces with 8 Cr, and edges with 6 Cu. Through its 4 O, Cu shares edges with 2 Bi, and corners with 8 Cr. Through its 6 O, Cr shares faces with 2 Bi, and corners with 6 Cu and 6 Cr (Cr–O–Cr 137°).", "The relaxed crystal is itself among the listed phases, one from Alexandria.", "Occupations of the d shells' natural orbitals, out of 1 for each spin, with U = 1 eV on Cr: Cr, majority 0.97, 0.93 × 2, 0.31 × 2 and minority 0.26 × 2, 0.13, 0.10 × 2.", "Spin–orbit coupling changes the gap by at most a third, and on average narrows the direct gaps by under a third of the least one, so the bands are taken not to be inverted by it. Its band edges weren't searched for again with spin–orbit coupling, so its gap with that may be too wide."]}, "run_times": {"relaxation_and_ground_state": ["The learned potential PET-OMat, first guess at the structure, which DFT may not use (20 atoms): 9 s on 4 vCPUs (AMD EPYC).", "r²SCAN+U single point, 5 runs (20 atoms): from 10 s (6×6×6 k-mesh, light settings) to 17 s (6×6×6 k-mesh, spin-polarised, light settings) on 4 vCPUs (AMD EPYC), summing to 68 s.", "r²SCAN+U single point, 14 runs (spin-polarised): from 11 s (20 atoms, 6×6×6 k-mesh, light settings) to 34 s (40 atoms, 108 k-points, light settings) on 16 vCPUs (AMD EPYC), summing to 4.7 min.", "r²SCAN+U search for the lowest filling of the orbitals (20 atoms, 3×3×3 k-mesh, spin-polarised, light settings): 33 s on 4 vCPUs (AMD EPYC).", "r²SCAN+U relaxation, 2 runs (spin-polarised, 5 steps): 13 s (20 atoms, 6×6×6 k-mesh) and 24 s (40 atoms, 54 k-points) on 16 vCPUs (AMD EPYC).", "r²SCAN+U single point with band energies, 3 runs (40 atoms, spin-polarised): from 15 s (32 k-points, bands at 8 k-points) to 38 s (5×5×5 k-mesh, bands at 36 k-points) on 16 vCPUs (AMD EPYC), summing to 69 s.", "r²SCAN+U+SOC single point with band energies (40 atoms, 32 k-points, bands at 8 k-points): 75 s on 16 vCPUs (AMD EPYC).", "Together these used 2.2 vCPU-hours."]}}